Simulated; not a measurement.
{"formula": "Mg8Rh", "space_group": "I4/mmm", "property": "relaxed structure and formation energy", "method": {"name": "r²SCAN", "program": "dft", "known_error": "On alloys and other crystals with few anions or none in our tests, it missed measured formation enthalpies by 0.05 eV per atom and volumes by 1.5% on average. Its competing phases and elements may have used any of our builds. Put on one zero, their energies agreed within 0.13 meV per atom in nine of ten, but about one magnetic run in fifty ended in another state."}, "notes": ["A learned potential took the relaxation's first steps, and DFT finished it. No distortion of lower symmetry was looked for, except any that an order of spins or orbitals brings, so the crystal may be unstable against one.", "The hull is built from a list of measured and predicted phases of these elements, in the same method. Most of those were relaxed by a learned potential and then loosely by DFT, which in a few left the potential's cell as it was.", "In our tests the cohesive energies of 22 transition metals missed by 0.4 eV per atom on average, and a compound carries its elements' errors in proportion.", "The states at the Fermi level are averaged over about 0.1 eV.", "A label such as Mg1 counts that element's sites, in the structure's order.", "The formation energy is relative to hcp Mg and fcc Rh.", "Our list of phases has no other structure of this formula, so none was compared."], "structure": {"cell": {"a": 10.172, "c": 3.506}, "sites": [["Mg", "8h", 0.3508, 0.3508, 0], ["Mg", "8i", 0.3307, 0, 0], ["Rh", "2a", 0, 0, 0]], "relaxed_in": "r²SCAN", "before_relaxation": {"source": "a calculated one from the Alexandria database", "space_group": "I4/mmm", "cell": {"a": 10.15, "c": 3.573}, "sites": [["Mg", "8h", 0.3502, 0.3502, 0], ["Mg", "8i", 0.3302, 0, 0], ["Rh", "2a", 0, 0, 0]]}}, "values": {"formation_energy_eV_per_atom": -0.12, "energy_above_hull_meV_per_atom": 65, "cohesive_energy_eV_per_atom": 2.24, "band_gap_eV": 0.0, "states_at_fermi_level_per_eV_per_atom": 0.31, "unenhanced_sommerfeld_coefficient_mJ_per_K2_per_mol_of_atoms": 0.73, "density_g_per_cm3": 2.72, "volume_Å3_per_atom": 20.15, "magnetic_order": "none", "dimensions_of_bonding": 3, "is_polar": false, "nearest_neighbours_Å": {"Mg–Rh": 2.77, "Mg–Mg": 2.96}, "neighbours": {"Mg1": "2 Rh at 2.77 Å and 12 Mg at 2.96 to 3.57 Å", "Mg2": "13 Mg (8 at 2.96 to 3.00 and 5 at 3.44 to 3.57 Å) and 1 Rh at 3.36 Å", "Rh": "12 Mg (8 at 2.77 and 4 at 3.36 Å)"}, "shortest_distances_of_other_pairs_Å": {"Rh–Rh": 3.51}, "lowest_mixture_of_other_formulas": [{"formula": "Mg44Rh7", "space_group": "F-43m", "share_of_atoms": 0.809, "formation_energy_eV_per_atom": -0.228, "structure_is_from": "the Materials Project"}, {"formula": "Mg", "share_of_atoms": 0.191}], "energy_above_that_mixture_meV_per_atom": 65}, "notes_on_the_results": {"notes": ["The relaxed crystal is itself among the listed phases, one from Alexandria.", "No lower state came from starting with parallel or opposed spins."]}, "run_times": {"relaxation_and_ground_state": ["The learned potential PET-MAD, first guess at the structure, which DFT may not use (9 atoms): 13 s on 4 vCPUs (AMD EPYC).", "r²SCAN single point, 7 runs: from 7 s (9 atoms, 180 k-points, light settings) to 18 s (18 atoms, 90 k-points, spin-polarised, light settings) on 4 vCPUs (AMD EPYC), summing to 78 s.", "r²SCAN single point, 2 runs (18 atoms, 96 k-points, spin-polarised, light settings): 10 s each on 16 vCPUs (AMD EPYC).", "r²SCAN relaxation, 2 runs (9 atoms): 9 s (648 k-points, 4 steps) and 12 s (375 k-points, 9 steps) on 16 vCPUs (AMD EPYC).", "r²SCAN single point with band energies (9 atoms, 375 k-points, bands at 134 k-points): 8 s on 16 vCPUs (AMD EPYC).", "Together these used 19 vCPU-minutes."]}}